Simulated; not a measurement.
{"formula": "Tl3Y3PaS8", "space_group": "R-3m", "property": "a calculation that gave no result", "of": {"calculation": "an absorption spectrum", "settings": {"gap": "HSE06", "wavelength": 589, "thickness": 500}}, "method": {"name": "an absorption spectrum, for the crystal as relaxed in r²SCAN+rVV10", "program": "dft"}, "notes": ["The remaining notes are on the crystal's structure and ground state.", "Few compounds of Pa have been made, so a missing competing phase is likelier than usual.", "A partly filled 5f shell has several states in r²SCAN, and a calculation can end in one that is up to 0.1 eV per atom above the lowest, with another gap and another ranking of the magnetic orders.", "The ground state leaves out spin–orbit coupling, which may narrow its gap.", "The ground state's band edges weren't searched for again with spin–orbit coupling, so its gap with that may be too wide. The ground state's two gaps alone don't show whether spin–orbit coupling has inverted the bands.", "With moments on an open 5f shell, the gap in r²SCAN+rVV10 was typically one to two thirds of HSE06's in our tests, both without spin–orbit coupling, which may narrow them.", "With spin–orbit coupling a gap in r²SCAN+rVV10 is usually too narrow, unless the bands are inverted, so it needn't be nearer the real one than the gap without.", "r²SCAN+rVV10 can choose the wrong magnetic order, or give one to a crystal that really has none."], "caution": "The crystal's structure or ground state is in some doubt; see the notes after the results.", "structure": {"cell": {"a": 8.011, "c": 22.397}, "sites": [["Tl", "9d", 0.5, 0, 0.5], ["Y", "9e", 0.5, 0, 0], ["Pa", "3a", 0, 0, 0], ["S", "6c", 0, 0, 0.2673], ["S", "18h", 0.1659, 0.8341, 0.0661]], "relaxed_in": "r²SCAN+rVV10", "starting_structure": "a calculated one from the Alexandria database"}, "ground_state": {"method": "r²SCAN+rVV10", "program": "dft", "energy_above_hull_meV_per_atom": 30, "magnetic_order": "antiferromagnetic", "kind_of_order_is_decided_in_this_method": false}, "notes_on_the_results": {"notes": ["It was stopped before it finished.", "The remaining notes are on the crystal's structure and ground state.", "The ground state's moments on protactinium are the spins alone, without the orbital moments that spin–orbit coupling brings. The real moments on protactinium, and their order, may be quite different, or they may vanish.", "The magnetic order is undecided, since the lowest states are too close to rank with confidence. The spins lie 8.0 Å or more apart and hardly couple, so they would be paramagnetic at all but the lowest temperatures.", "The gap depends on the order: in r²SCAN+rVV10 and on the same k-points, another state, with a net moment of 1.0 μB per formula unit, has a gap that is 0.06 eV narrower."]}, "run_times": {"this_calculation": ["r²SCAN+rVV10 single point with independent-particle optics, unfinished (30 atoms, 64 k-points, 201 empty bands, spin-polarised): 5.0 h on 16 vCPUs (Intel Xeon)."]}}